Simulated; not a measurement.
{"formula": "PdSe2Cl6", "space_group": "C2/c", "property": "Bader charges", "method": {"name": "r²SCAN+rVV10, with Bader's analysis of the density", "program": "our DFT code", "known_error": "In our tests on over 100 crystals, our DFT code's and VASP's mean charges of an element differed by 0.01 e in the median, and by about 0.3 e at most, in perchlorates, where our DFT code's match a calculation with all the electrons."}, "notes": ["Sites are numbered by element in the order of the structure's list, and are given only where an element's atoms differ by 0.05 e or more.", "A Bader charge is not an oxidation state: in a salt it's usually smaller, and in an alloy it also counts how the atoms share the space.", "Our own script averages the atoms' charges, and gives any maximum of the density on a bond between two like atoms of a non-metal or metalloid to those atoms."], "caution": "The crystal's structure or ground state is in some doubt; see the notes after the results.", "values": {"mean_charges_e": {"Pd": 0.46, "Se": 0.82, "Cl": -0.35}, "charges_of_unlike_sites_e": {"Cl1": -0.47, "Cl2": -0.3, "Cl3": -0.28}, "mean_basin_volumes_Å3": {"Pd": 19.4, "Se": 19.6, "Cl": 29.6}}, "structure": {"cell": {"a": 16.461, "b": 8.273, "c": 7.043, "beta": 99.9}, "sites": [["Pd", "4e", 0, 0.1726, 0.25], ["Se", "8f", 0.1063, 0.1763, 0.0535], ["Cl", "8f", 0.0812, 0.1717, 0.5533], ["Cl", "8f", 0.1075, 0.4397, 0.0195], ["Cl", "8f", 0.2234, 0.1458, 0.2434]], "relaxed_in": "r²SCAN+rVV10", "starting_structure": "a measured one from the Crystallography Open Database"}, "ground_state": {"method": "r²SCAN+rVV10", "program": "our DFT code", "energy_above_hull_meV_per_atom": 11, "magnetic_order": "none"}, "notes_on_the_results": {"notes": ["The remaining notes are on the crystal's structure and ground state.", "In our tests on crystals of molecules, so narrow a gap in r²SCAN+rVV10 was typically 25 to 40% narrower than HSE06's."]}, "run_times": {"this_property": ["Our DFT code, r²SCAN+rVV10 single point with Bader charges (18 atoms, 90 k-points): 20 s on 16 vCPUs (AMD EPYC)."]}}